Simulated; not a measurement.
{"reaction": "[Hf(C₂O₄)(OH)₄]²⁻ + C₂H₂O₄ ⇌ [Hf(C₂O₄)₂(OH)₂(H₂O)]²⁻ + H₂O", "what": "Exchange of hydroxide, oxide or water for C₂H₂O₄, to give Hf(IV) with 2 × oxalate, at a net charge of −2", "ligand": {"name": "oxalate", "as_a_neutral_molecule": "C₂H₂O₄", "SMILES_without_its_movable_protons,_and_with_its_donors_numbered": "[O-:1]C(=[O:2])C([O-:3])=[O:4]"}, "about": "An equilibrium in water at 25 °C and infinite dilution, of the sort that decides what wet etches, cleans and polishes dissolve and keep in solution. A complex here has one central atom, and is given in its lowest form found, with whatever number of bound waters that has. Ions and ligands are crossed to fill series, so many of these species would really precipitate, polymerise or react further, or form too slowly to be seen, and none of that is considered.", "series": ["Exchange of hydroxide, oxide or water for C₂H₂O₄, to give M(IV) with 2 × oxalate, at a net charge of −2", "Exchange of hydroxide, oxide or water for L, with a charge of 0, to give Hf(IV) with 2 × L, at a net charge of −2", "Exchange of hydroxide, oxide or water for C₂H₂O₄, to give Hf(IV) with n × oxalate, at a net charge of −2", "Exchange of hydroxide, oxide or water for C₂H₂O₄, to give Hf(IV) with 2 × oxalate, at a net charge of q"], "method": {"solvent": "There are two models of the water, both inside a continuum. The fuller one gives each solute 12 explicit outer waters, beyond any that are bound to its centre. The other has no outer waters. The continuum has no hydrogen bonds, and hydrates small or highly charged ions too weakly, so without outer waters a reaction that neutralises charge is often too favourable by many powers of ten.", "structures": "The learned potential OrbMol-v2, with a cheap continuum and corrections from DFT, searched the number of bound waters, the donors, the protons' places, the shape and the conformation. The lowest forms were then relaxed in B3LYP-D4 by PySCF, in C-PCM water with SMD's radii, with def2-SVP on H to F, def2-TZVP on heavier atoms (less the main groups' f functions), and diffuse functions on N, chalcogens and halogens. They were ranked by their free energy in ωB97M-V, the main method, less 8 kJ/mol for each bound water, which is our estimate of its gain from outer waters. The lowest was given outer waters, as were any close second and any likely form with one or two more bound waters, which may last only among outer ones. The lowest of those was then taken, by that method and the potential's vibrations, or by DFT's own where those were in doubt. It's used in every method. The model with no outer waters uses the form from which that cluster was begun, which needn't be its own lowest. Except under its clusters, a species is described below as it is with no outer waters.", "outer_waters": "The learned potential searched about 250 arrangements of the outer waters on that form, and B3LYP-D4 relaxed the whole of the likeliest cluster in which the solute keeps its protons and ligands. Its vibrations are from one-sided differences of DFT's forces, less the potential's estimate of their anharmonic error. A solute X has the chemical potential of X(H₂O)₁₂, less that of (H₂O)₁₂ at a twelfth of the liquid's concentration. One minimum so stands for the liquid's many arrangements. Bound waters may come off as it relaxes, which leaves more than 12 outer ones, and those further ones are subtracted at water's own chemical potential. The solute's conformation isn't searched again among the waters, so it may keep an inner hydrogen bond that they would really open. A free ligand, or an ion with only water's ligands, usually has the mean of two or three independent searches. Any CCSD(T) value with outer waters is ωB97M-V's, plus what CCSD(T) changes in the reaction without them, in which each proton is for this counted as H₃O⁺ less H₂O. There is none if a species has another form among the waters.", "free_energies": "All methods share the terms for nuclear motion: a rigid rotor with B3LYP-D4's unscaled harmonic vibrations, from differences of its forces, with Grimme's free-rotor entropy for modes under about 100 cm⁻¹. Small imaginary wavenumbers, which waters' nearly free turns often give, count as real. The terms include the spin's multiplicity and the symmetry number, which for a complex and its clusters is that of its donors on the nearest ideal polyhedron, halved if it's chiral and its ligand isn't. A linear complex has the whole molecule's, if that is larger. Other forms, conformers and orbital degeneracy aren't counted. Solutes are at 1 mol/L, and water is the pure liquid.", "stand_ins": "So it searched again, with a closed-shell element standing in for the centre, for the forms and outer waters of [Hf(C₂O₄)(OH)₄]²⁻, and for the forms and outer waters of [Hf(C₂O₄)₂(OH)₂(H₂O)]²⁻. DFT relaxed both results with the real element, and the second was taken if it was clearly lower or a new form.", "energies": "Final energies are single points by PySCF, in the def2-TZVPD basis with density fitting, in SMD's continuum of water at 25 °C, with SMD18's radii for Br and I and at least 2 Å for each metal. Elements past Kr have def2's scalar-relativistic core potentials, and there is no other relativity, no spin–orbit coupling and no counterpoise correction. The second continuum is C-PCM, with 1.2 times the van der Waals radii (1.32 Å for H, and at least 2.4 Å for metals) and no surface tensions. The values in a vacuum are on the same structures. There most ions with two or more negative charges don't bind their last electrons, which only the basis holds in. CCSD(T) is a composite estimate of its basis limit in a vacuum, with ωB97M-V's solvation energy added: Hartree–Fock in quadruple zeta, MP2's correlation extrapolated from triple and quadruple zeta (both by PySCF), and Psi4's DLPNO-CCSD(T) less its local MP2 in triple zeta, with its normal cut-offs, but for a tight one on pairs and looser ones on triples. The bases are jun-cc-pV(n+d)Z for H, B to F and Al to Cl, cc-pwCVnZ for the d block, and aug-cc-pwCVnZ less its highest diffuse shell for the heavier p block, with core potentials from Cu on. The d block's outer cores and the heavier p block's d shells are correlated, and other cores are frozen. On 14 small reactions of ours, the local approximation was 0.014 eV (0.6% of their mean size) from canonical CCSD(T) on average, and at most 0.04 eV (3%), and bound every complex a little too weakly.", "water": "With outer waters, a water molecule's chemical potential is the step from (H₂O)₁₂ to (H₂O)₁₃, by the means of about 16 searches of each. Without them, it's that of one molecule in the continuum, at 55.34 mol/L.", "properties": "Charges, spins and Wiberg's bond orders are of ωB97M-V's orbitals in SMD, in intrinsic atomic orbitals that are built on the free atoms' Hartree–Fock orbitals. The frontier levels are that calculation's too, where the lowest empty one is often a diffuse state, and the dipole is about the centre of mass.", "tests": "Of 464 species that were searched again with twice the starts, 13 came out over 14 kJ/mol lower with outer waters, which is 2.5 powers of ten in a constant, and 13 as much higher. The largest fall was 25 kJ/mol. Of 925 searches of outer waters on ions that had several, 1 ended over 25 kJ/mol above their middle one, or the lower of two. Such a stray is left out, but wouldn't be noticed in a complex with a ligand, which nearly always has only one. In 189 reactions with no outer waters, ωB97M-V/def2-QZVPPD was 2.9 kJ/mol from the main method on average (4.2% of their free energies' mean size). In 189 reactions with no outer waters, ωB97M-V by Psi4 was 0.9 kJ/mol from the main method on average (1.3% of their free energies' mean size).", "runs": "The runs below include those on rival forms, whose warnings needn't apply to the forms that are used."}, "results": [{"model": "with 12 outer waters", "equation": "[Hf(C₂O₄)(OH)₄]²⁻ + C₂H₂O₄ ⇌ [Hf(C₂O₄)₂(OH)₂(H₂O)]²⁻ + H₂O", "known_error": "We found too few measured constants of this sort to check it. As a rough guide, this is the check of our binding constants. Against 553 binding constants that were measured, or follow from measured constants, ωB97M-V's values with 12 outer waters were 2.5 powers of ten off on average (50% of their mean size), with a mean error of +1.8.", "scatter": "Independent searches of one solute's outer waters scatter by about 6 kJ/mol, which here is a standard deviation of about 1.5 in the value.", "log₁₀ K of exchange": {"ωB97M-V": 18.1, "PBE0-D3(BJ)": 16.9, "r²SCAN-D4": 16.6, "CCSD(T)": 17.9}, "agreement": "The 4 methods agree in sign, and span 1.5, or 8% of ωB97M-V's value. They share the structures and the model of the water, whose errors aren't in that spread."}, {"model": "with no outer waters", "equation": "[Hf(C₂O₄)(OH)₄]²⁻ + C₂H₂O₄ ⇌ [Hf(C₂O₄)₂(OH)₂(H₂O)]²⁻ + H₂O", "known_error": "We found too few measured constants of this sort to check it. As a rough guide, this is the check of our binding constants. Against 553 binding constants that were measured, or follow from measured constants, ωB97M-V's values with no outer waters were 9.3 powers of ten off on average (185% of their mean size), with a mean error of +9.3.", "log₁₀ K of exchange": {"ωB97M-V": 18.8, "PBE0-D3(BJ)": 18.0, "r²SCAN-D4": 18.4, "LC-ωPBE-D3(BJ)": 18.6, "CCSD(T)": 18.5}, "agreement": "The 5 methods agree in sign, and span 0.8, or 4% of ωB97M-V's value. They share the structures and the model of the water, whose errors aren't in that spread.", "in_another_continuum": {"ωB97M-V in C-PCM": 19.5}}], "free_energy's_parts_kJ_per_mol": {"ωB97M-V energy in a vacuum": -168.1, "ωB97M-V SMD solvation": 37.1, "B3LYP-D4 nuclear motion, with spin and symmetry": 23.8, "total with no outer waters": -107.3, "ωB97M-V change to the model with outer waters": 3.7, "total with 12 outer waters": -103.6}, "species": [{"species": "[Hf(C₂O₄)(OH)₄]²⁻", "spin": "singlet", "coordination_number": 6, "shape": "distorted octahedral", "opposite_each_other": ["OH and OH", "OH and carboxyl O of C₂O₄", "OH and carboxyl O of C₂O₄"], "bonds_to_the_centre": [{"donor": "carboxyl O of C₂O₄", "B3LYP-D4_lengths_Å": [2.234, 2.267], "ωB97M-V_bond_orders": [0.39, 0.36]}, {"donor": "OH", "B3LYP-D4_lengths_Å": [2.03, 2.054, 2.072, 2.075], "ωB97M-V_bond_orders": [0.79, 0.75, 0.7, 0.69]}], "ωB97M-V_charges_e": {"Hf": 1.67, "C₂O₄": -1.51, "OH, on average": -0.54}, "most_positive_proton": {"on": "O", "ωB97M-V_charge_e": 0.391, "B3LYP-D4_bond_length_Å": 0.966}, "ωB97M-V_levels_eV": {"highest filled": -9.719, "lowest empty": 0.891}, "ωB97M-V_dipole_D": 7.34, "ωB97M-V_SMD_solvation_energy_kJ_per_mol": -803.5, "CCSD_T1_diagnostic": 0.017, "B3LYP-D4_zero_point_energy_kJ_per_mol": 192.6, "symmetry_number": 2, "searched": {"relaxations by the learned potential": 880, "constitutions ranked by DFT": 76, "forms that DFT began to relax": 19}, "other_forms": [{"form": "[Hf(C₂O₄)(OH)₄(H₂O)]²⁻", "spin": "singlet", "shape": "pentagonal bipyramidal", "donors": {"carboxyl O of C₂O₄": 2, "OH": 4, "H₂O": 1}, "free_energy_above_it_with_no_outer_waters_kJ_per_mol": {"ωB97M-V": 22.3, "PBE0-D3(BJ)": 31.3, "r²SCAN-D4": 23.3, "LC-ωPBE-D3(BJ)": 30.0}}], "its_clusters_with_outer_waters": [{"hydrogen_bonds_given_to_the_outer_waters": 4, "hydrogen_bonds_taken_from_them": 11, "ωB97M-V_charge_on_them_e": -0.56, "B3LYP-D4_bonds_to_the_centre_Å": {"carboxyl O of C₂O₄": [2.227, 2.251], "OH": [2.049, 2.051, 2.072, 2.099]}, "ωB97M-V_chemical_potential_less_that_with_no_outer_waters_kJ_per_mol": -14.5}]}, {"species": "C₂H₂O₄", "spin": "singlet", "the_ligands'_movable_protons_are_on": {"carboxyl O": 2}, "most_positive_proton": {"on": "O", "ωB97M-V_charge_e": 0.444, "B3LYP-D4_bond_length_Å": 0.978}, "ωB97M-V_most_negative_donor's_charge_e": -0.55, "ωB97M-V_levels_eV": {"highest filled": -10.83, "lowest empty": 0.26}, "ωB97M-V_dipole_D": 4.28, "ωB97M-V_SMD_solvation_energy_kJ_per_mol": -45.9, "CCSD_T1_diagnostic": 0.0162, "B3LYP-D4_zero_point_energy_kJ_per_mol": 126.8, "symmetry_number": 1, "searched": {"relaxations by the learned potential": 176, "constitutions ranked by DFT": 1, "forms that DFT began to relax": 4}, "its_clusters_with_outer_waters": [{"hydrogen_bonds_given_to_the_outer_waters": 2, "hydrogen_bonds_taken_from_them": 3, "ωB97M-V_charge_on_them_e": 0.19, "ωB97M-V_chemical_potential_less_that_with_no_outer_waters_kJ_per_mol": -1.9}, {"hydrogen_bonds_given_to_the_outer_waters": 2, "hydrogen_bonds_taken_from_them": 2, "ωB97M-V_charge_on_them_e": 0.16, "ωB97M-V_chemical_potential_less_that_with_no_outer_waters_kJ_per_mol": -6.9}, {"hydrogen_bonds_given_to_the_outer_waters": 2, "hydrogen_bonds_taken_from_them": 4, "ωB97M-V_charge_on_them_e": 0.23, "ωB97M-V_chemical_potential_less_that_with_no_outer_waters_kJ_per_mol": -8.8}]}, {"species": "[Hf(C₂O₄)₂(OH)₂(H₂O)]²⁻", "spin": "singlet", "coordination_number": 7, "shape": "pentagonal bipyramidal", "opposite_each_other": ["OH and OH"], "bonds_to_the_centre": [{"donor": "carboxyl O of C₂O₄", "B3LYP-D4_lengths_Å": [2.181, 2.194, 2.221, 2.231], "ωB97M-V_bond_orders": [0.47, 0.45, 0.42, 0.41]}, {"donor": "OH", "B3LYP-D4_lengths_Å": [2.032, 2.033], "ωB97M-V_bond_orders": [0.77, 0.77]}, {"donor": "H₂O", "B3LYP-D4_lengths_Å": [2.318], "ωB97M-V_bond_orders": [0.32]}], "ωB97M-V_charges_e": {"Hf": 1.68, "C₂O₄, on average": -1.42, "OH, on average": -0.51, "H₂O": 0.18}, "most_positive_proton": {"on": "O", "ωB97M-V_charge_e": 0.436, "B3LYP-D4_bond_length_Å": 0.972}, "ωB97M-V_levels_eV": {"highest filled": -9.791, "lowest empty": 0.819}, "ωB97M-V_dipole_D": 15.09, "ωB97M-V_SMD_solvation_energy_kJ_per_mol": -781.5, "CCSD_T1_diagnostic": 0.0173, "B3LYP-D4_zero_point_energy_kJ_per_mol": 262.6, "symmetry_number": 2, "searched": {"relaxations by the learned potential": 616, "constitutions ranked by DFT": 59, "forms that DFT began to relax": 18}, "other_forms": [{"form": "[Hf(C₂O₄)₂(OH)₂]²⁻", "spin": "singlet", "shape": "octahedral", "donors": {"carboxyl O of C₂O₄": 4, "OH": 2}, "free_energy_above_it_with_no_outer_waters_kJ_per_mol": {"ωB97M-V": -1.8, "PBE0-D3(BJ)": -10.0, "r²SCAN-D4": -1.8, "LC-ωPBE-D3(BJ)": -7.3}}, {"form": "[Hf(C₂O₄)₂(OH)₂(H₂O)₂]²⁻", "spin": "singlet", "shape": "dodecahedral", "donors": {"carboxyl O of C₂O₄": 4, "OH": 2, "H₂O": 2}, "free_energy_above_it_with_no_outer_waters_kJ_per_mol": {"ωB97M-V": 24.8, "PBE0-D3(BJ)": 31.9, "r²SCAN-D4": 23.6, "LC-ωPBE-D3(BJ)": 32.0}}], "B3LYP-D4_harmonic_wavenumbers_cm⁻¹": "12 37 41 63 77 79 96 111 123 133 165 171 184 197 199 214 225 237 247 262 278 294 331 344 347 425 484 489 490 515 526 574 577 593 599 780 784 857 858 905 915 1305 1313 1416 1429 1553 1680 1686 1691 1704 3741 3820 3865 3865", "B3LYP-D4_atoms_Å": "Hf 0.000 0.000 0.000; O 0.012 -1.087 -1.948; C -0.150 -0.452 -3.049; O -0.165 -0.942 -4.179; C -0.339 1.086 -2.850; O -0.306 1.451 -1.617; O -0.501 1.830 -3.816; O -0.210 1.932 0.989; C -0.138 2.048 2.271; O -0.252 3.094 2.905; C 0.118 0.690 2.998; O 0.202 -0.303 2.191; O 0.220 0.645 4.224; O 2.024 0.096 -0.163; O 0.325 -2.258 0.406; O -1.977 -0.457 0.115; H 2.699 -0.529 -0.452; H 0.847 -2.460 1.200; H 0.741 -2.742 -0.327; H -2.481 -1.260 -0.066", "forms_compared_with_outer_waters": {"about": "Each is from its own search, and as DFT left it. Their free energies are by ωB97M-V and the learned potential's vibrations, and are unsure by about 10 kJ/mol. ", "forms": [{"form": "[Hf(C₂O₄)₂(OH)₂(H₂O)]²⁻", "spin": "singlet", "shape": "pentagonal bipyramidal", "donors": {"carboxyl O of C₂O₄": 4, "OH": 2, "H₂O": 1}, "free_energy_kJ_per_mol": 0}, {"form": "[Hf(C₂O₄)₂(OH)₂]²⁻", "spin": "singlet", "shape": "octahedral", "donors": {"carboxyl O of C₂O₄": 4, "OH": 2}, "free_energy_kJ_per_mol": 33}]}, "its_clusters_with_outer_waters": [{"hydrogen_bonds_given_to_the_outer_waters": 4, "hydrogen_bonds_taken_from_them": 8, "ωB97M-V_charge_on_them_e": -0.3, "B3LYP-D4_bonds_to_the_centre_Å": {"carboxyl O of C₂O₄": [2.182, 2.193, 2.202, 2.222], "OH": [2.048, 2.088], "H₂O": [2.277]}, "ωB97M-V_chemical_potential_less_that_with_no_outer_waters_kJ_per_mol": -25.7}], "the_first_cluster's_B3LYP-D4_atoms_Å": "Hf 0.000 0.000 0.000; O -0.060 -0.844 -2.054; C -0.486 -0.144 -3.027; O -0.573 -0.529 -4.204; C -0.911 1.298 -2.623; O -0.742 1.529 -1.368; O -1.349 2.087 -3.454; O -0.074 1.852 1.171; C -0.010 1.837 2.452; O -0.017 2.826 3.188; C 0.080 0.401 3.041; O 0.175 -0.496 2.138; O 0.047 0.198 4.258; O 2.010 0.294 -0.258; O 0.567 -2.196 0.203; O -1.973 -0.646 0.221; H 2.580 -0.407 -0.634; H 1.368 -2.308 0.800; H 0.787 -2.690 -0.631; H -2.126 -1.461 0.731; O -1.526 -3.117 1.821; H -0.764 -2.951 1.222; H -1.829 -4.012 1.612; O 0.440 -3.083 -4.443; H 1.143 -3.047 -5.109; H 0.076 -2.164 -4.404; O 1.447 -3.561 -1.964; H 1.552 -4.520 -1.872; H 1.082 -3.409 -2.875; O -0.080 5.298 1.906; H 0.030 5.950 2.614; H -0.061 4.426 2.365; O 3.614 -2.023 -1.021; H 3.525 -2.286 -0.085; H 2.925 -2.560 -1.468; O -3.606 -0.636 -1.935; H -3.199 -1.215 -2.595; H -2.985 -0.661 -1.159; O 2.749 -2.439 1.712; H 2.973 -1.522 1.997; H 2.534 -2.936 2.541; O -0.457 -2.638 4.386; H -0.283 -1.672 4.398; H -0.873 -2.805 3.510; O -1.437 0.767 -6.512; H -1.309 0.066 -7.167; H -1.146 0.367 -5.663; O 3.252 0.261 2.147; H 2.809 0.388 1.264; H 4.178 0.506 2.002; O 2.031 -3.710 4.030; H 1.926 -4.669 3.945; H 1.115 -3.361 4.189; O -3.324 1.194 1.738; H -4.230 0.857 1.789; H -2.844 0.532 1.178"}], "run_times": ["a search by a learned potential (OrbMol-v2, with a cheap continuum), with single points and forces by B3LYP-D4 in C-PCM water in PySCF, 3 runs (21 to 29 atoms): 362 to 1,315 s each on 16 vCPUs (AMD EPYC, Intel Xeon).", "relaxation of the likeliest forms by B3LYP-D4 in C-PCM water, in PySCF, 4 runs (18 atoms): 161 to 925 s each on 8 vCPUs (AMD EPYC, Intel Xeon).", "a search by a learned potential (OrbMol-v2, with a cheap continuum and a closed-shell stand-in for the centre), with single points and forces by B3LYP-D4 in C-PCM water in PySCF, 3 runs (21 to 29 atoms): 274 to 788 s each on 16 vCPUs (AMD EPYC, Intel Xeon).", "a search by a learned potential (OrbMol-v2, with a cheap continuum), with single points by B3LYP-D4 in C-PCM water in PySCF, 2 runs (3 to 8 atoms): 18 to 63 s each on 8 vCPUs (AMD EPYC).", "relaxation of the likeliest forms by B3LYP-D4 in C-PCM water, in PySCF, 2 runs (3 to 8 atoms): 17 to 76 s each on 4 vCPUs (AMD EPYC).", "vibrations by B3LYP-D4 in C-PCM water, in PySCF, 2 runs (3 to 8 atoms): 5 to 92 s each on 4 vCPUs (AMD EPYC).", "def2-TZVPD single points in PySCF, in four functionals in SMD water, and in ωB97M-V also in C-PCM and a vacuum, 11 runs (3 to 18 atoms): 11 to 1,088 s each on 4 vCPUs (AMD EPYC, Intel Xeon).", "vibrations by B3LYP-D4 in C-PCM water, in PySCF, 5 runs (15 to 23 atoms): 270 to 1,346 s each on 16 vCPUs (AMD EPYC, Intel Xeon).", "a search for forms with more bound waters by a learned potential (OrbMol-v2, with a cheap continuum), with single points by B3LYP-D4 in C-PCM water in PySCF, 2 runs (21 to 23 atoms): 75 to 80 s each on 8 vCPUs (Intel Xeon).", "a search of outer waters by a learned potential (OrbMol-v2, with a cheap continuum), 6 runs (44 to 56 atoms): 692 to 1,391 s each on 32 vCPUs (AMD EPYC).", "relaxation with outer waters by B3LYP-D4 in C-PCM water, in PySCF, 7 runs (44 to 53 atoms): 292 to 2,195 s each on 16 vCPUs (AMD EPYC, Intel Xeon).", "a search of outer waters by a learned potential (OrbMol-v2, with a cheap continuum), with a closed-shell stand-in for the centre, 3 runs (51 to 56 atoms): 834 to 1,194 s each on 32 vCPUs (AMD EPYC, Intel Xeon).", "vibrations with outer waters by B3LYP-D4 in C-PCM water, in PySCF, 8 runs (44 to 56 atoms): 1,257 to 2,461 s each on 32 vCPUs (AMD EPYC, Intel Xeon).", "def2-TZVPD single points in PySCF, in three functionals in SMD water, 3 runs (51 to 56 atoms): 639 to 1,150 s each on 32 vCPUs (AMD EPYC).", "def2-TZVPD single points in PySCF, in three functionals in SMD water, 3 runs (44 atoms): 649 to 722 s each on 16 vCPUs (AMD EPYC, Intel Xeon).", "relaxation of the likeliest forms by B3LYP-D4 in C-PCM water, in PySCF, 2 runs (23 to 26 atoms): 828 to 1,140 s each on 16 vCPUs (AMD EPYC, Intel Xeon).", "def2-TZVPD single points in PySCF, in four functionals in SMD water, and in ωB97M-V also in C-PCM and a vacuum, 3 runs (20 to 23 atoms): 560 to 903 s each on 8 vCPUs (AMD EPYC, Intel Xeon).", "relaxation with outer waters by B3LYP-D4 in C-PCM water, in PySCF, 2 runs (56 atoms): 1,063 to 1,577 s each on 32 vCPUs (AMD EPYC)."]}